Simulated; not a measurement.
{"formula": "Ta3CSe3", "space_group": "R-3", "property": "optical response and colour of a metal", "method": {"name": "r²SCAN+rVV10", "program": "dft", "known_error": "In our tests on 21 metals, its reflectance near 633 nm missed the measured one by 4 percentage points in the median, but by 19 to 28 in copper, TiN and AuAl₂, and in an earlier test by 38 in VN."}, "notes": ["The spectrum is that of independent particles, without local fields or spin–orbit coupling. The free electrons' damping isn't calculated, but taken as 0.1 eV. The transitions between bands are smeared by 0.1 eV, and their lifetimes, which would smooth peaks and dips, are left out.", "A reflectance is a flat surface's at normal incidence, and the colour is that of its mirror reflection in daylight. They and ε are means over polarisations. The film is free-standing and has that mean ε, and the sunlight is AM1.5G. The sphere is far smaller than the wavelength, and a value for a range is a mean over photon energy. The dip is the lowest clear local minimum from 390 to 750 nm, and its place is only rough.", "Local fields would change ε most for light polarised perpendicular to its layers.", "The lowest plasmon is taken as the first energy at which ε₁ rises through zero with an ε₂ under 2, or under 5 if that zero is sharp. The strongest peak of energy loss can lie far higher. Over 8 eV ε₁ often grazes zero, so the plasmon can be many eV wide, and another zero could have counted. Its energy hasn't been tested against measurement."], "structure": {"cell": {"a": 5.713, "c": 27.359}, "sites": [["Ta", "18f", -0.0001, 0.3512, 0.0444], ["C", "6c", 0, 0, 0.3334], ["Se", "18f", -0.0002, 0.3298, 0.8923]], "relaxed_in": "r²SCAN+rVV10", "starting_structure": "a calculated one from the Alexandria database"}, "values": {"unscreened_plasma_energy_of_free_electrons_eV": 1.58, "least_unscreened_plasma_energy_over_polarisations_eV": 1.37, "polarisation_of_plasmon_and_onset": "across c", "lowest_plasmon_eV": 21.45, "interband_onset_eV": null, "reflectance_percent": {"450 nm": 43, "550 nm": 43, "633 nm": 43, "650 nm": 43}, "permittivity_at_633_nm": {"ε1": 8.3, "ε2": 12}, "dip_in_reflectance": {"wavelength_nm": 580, "reflectance_percent": 40}, "interband_ε2": {"0.5 eV": 16, "0.75 eV": 18, "1 eV": 19, "1.25 eV": 21, "1.5 eV": 16, "2 eV": 11, "3 eV": 12, "5 eV": 9.5}, "colour_CIELAB": {"L*": 72, "a*": -3, "b*": -1, "C*": 3}, "sunlight_absorbed_by_an_opaque_piece_percent": 55, "daylight_through_a_10_nm_film_percent": 31, "width_of_hyperbolic_range_eV": 0.0, "absorption_of_a_small_sphere_in_water_um2_per_um3": {"400 to 700 nm": 12, "700 to 1350 nm": 4.1}, "mean_interband_ε2_from_800_to_2500_nm": 18}, "ground_state": {"method": "r²SCAN+rVV10", "program": "dft", "energy_above_hull_meV_per_atom": 82, "magnetic_order": "none"}, "notes_on_the_results": {"notes": ["The free electrons' plasma energy is 1.58 eV (1.7 across c and 1.4 along c). The plasmon is given for light polarised across c, where the crystal conducts best. That polarisation's ε₁ first rises through zero at 0.18 eV, but with an ε₂ of 58 that is too damped to count as a plasmon. The lowest zero that is sharp, or has little loss, is the plasmon at 21.45 eV.", "Up to 8 eV, the mean ε₂ of the transitions between bands has local peaks of 22 at 1.2 eV and 17 at 2.4 eV. For light polarised across c, the ε₂ of the transitions between bands is already over 1 at 0.3 eV, the lowest energy that is looked at, so no onset is given. A clear window, in which it stays under 1 just above the plasmon, is looked for only where the plasmon lies under 5 eV.", "At 633 nm, depending on the polarisation, it reflects 45% across c and 38% along c, a contrast of 7 points.", "The absorption of a small sphere of it in water has no strong, clear peak between 0.5 and 5 eV, but rises to 41 μm² per μm³ by 5 eV. The sphere's plasmon needs ε₁ near −3.5 and a small ε₂.", "From 6.57 eV to 7.92 eV, ε₁ is negative for one polarisation and positive for another, and that is the widest of several such stretches. But to count as hyperbolic it has to be larger in size than ε₂ in both, and no such range is 0.05 eV wide. Within that stretch it comes nearest at 7.08 eV, where ε is −1.4 + 6.6i across c and 2.0 + 8.4i along c."]}, "run_times": {"this_property": ["r²SCAN+rVV10 single point with independent-particle optics (14 atoms, 256 k-points, 198 bands, k·p interpolation between the k-points): 64 s on 16 vCPUs (Intel Xeon)."]}}